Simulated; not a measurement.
{"material": "amorphous SiO₂/largely crystalline HfO₂ with an oxide layer of 75% Ti and 25% Sn", "family": "dipole layers between amorphous silica and largely crystalline hafnia", "design": {"dopant": "Sn", "codopant": "Ti", "share": 75}, "added_cations_1e14_per_cm2": {"Sn": 1.81, "Ti": 5.44}, "method": "Learned potentials made this structure. NEP89 quenched the two films, and PET-MAD relaxed them, and then, with every mass set to 25 u, melted the middle of the stack at 5000 K, held it at 3200 K for 4.5 ps, cooled it to 1400 K in 9 ps and then to 100 K, and relaxed it. r²SCAN at 500 eV (PAW, Γ point, dipole correction) then relaxed it for up to 12 steps, towards 0.12 eV/Å. Atoms tagged 0 stayed where the potentials put them, and those tagged 2 moved as one body. The undoped stacks' and crystalline oxides' values were calculated beforehand in the DFT code, with the same PAW files. A threshold shift is the vacuum step of a blank, which is the same stack with a layer of HfO₂, less this stack's.", "check_against_measurements": "This method missed its check: for six elements, differences between mean shifts were 0.32 V off, where 0.25 was allowed and predicting no change gives 0.44. That supports a large change's direction, and not its size. The other quantities are unchecked. No measured shift was compared for Sn. Measured with Ti alone, in other stacks: about +0.25 V for 1 nm of its oxide (Maeng et al., Applied Physics Letters 96, 082905, 2010).", "limits": "There is no silicon channel, gate metal or fixed charge, and the layer was put at the interface by hand. The potentials have no explicit long-range electrostatics. PET-MAD's energies favour large dipoles more than r²SCAN's do, so it probably exaggerates differences between layers. The slab's free faces can set its gap. The melt's height is fixed by an assumed volume for each oxide, which the added thickness mostly repeats.", "note": "This is one small glass. Its step scatters from glass to glass by 0.6 to 1.2 V, depending on the layer, so only the mean of many is a prediction. A state's shares are as the DFT code divides it among the atoms, and another division would give other shares.", "zero_of_the_shifts": "The blank only adds HfO₂ to HfO₂, which should shift nothing, yet its vacuum step lies 0.26 ± 0.05 V from that of the stack with no layer, for an unknown cause. So the zero of these shifts is unsure by about that much, and those from the blank were mostly more negative than the measured ones. This layer's mean shift is negative from the blank and positive from the stack with no layer, so the calculation doesn't show which way it moves a threshold.", "threshold_shift_of_all_cells_V": {"mean": -0.15, "standard_error": 0.065, "cells": 123, "mean_from_the_stack_with_no_layer": 0.126}, "r2SCAN": {"vacuum_step_hafnia_less_silica_eV": -0.924, "slab_gap_eV": 3.179, "highest_filled_state_shares": {"Si": 0.0, "O": 0.94, "Hf": 0.03, "Sn": 0.01, "Ti": 0.02}, "lowest_empty_state_shares": {"Si": 0.01, "O": 0.19, "Hf": 0.01, "Sn": 0.0, "Ti": 0.79}, "threshold_shift_V": -0.604, "largest_force_left_eV_per_angstrom": 1.271, "dopants": {"Sn": {"effective_coordination_number": 4.21, "oxygen_bond_angstrom": 1.973, "share_of_its_oxygens_on_Si": 0.56, "share_of_its_oxygens_on_Hf": 0.44}, "Ti": {"effective_coordination_number": 4.54, "oxygen_bond_angstrom": 1.882, "share_of_its_oxygens_on_Si": 0.25, "share_of_its_oxygens_on_Hf": 0.71}}, "Si_O_Si_bridges": 42, "oxygens_on_one_Si": 12, "O_O_bonds": 0}, "structure_from_the_learned_potentials": {"cell_angstrom": [10.5, 10.5, 29.0], "elements": "Si O O O O O O O O O Si O Si O O Si Si Si O O O O Si O O O O O Si O O Si O O O Si Si O O O O O O O O Si O Si O O Si Si Si O Si Si Si Si O O Si O O Si O O O Si O O Si O O O Hf Hf Hf O O Hf Hf O O O O Hf O O O Hf O O Hf O O O Hf O O Hf Hf Hf O Hf O O O O Hf O Hf O O O Hf Hf O O O O Hf O Hf O Hf O O O O Hf O O O O O O O Hf O O O O Hf Hf O O O O O Sn O O O Ti O Ti Ti Ti Ti Ti O O Sn O O O O O", "tags": "101111111000101100001001001001001111110001001000101111111000110011000111211211111111222211121212121221211221222221112122212122121222112111211222111111111111111111111111", "positions_angstrom": [[6.521, 4.329, 11.645], [1.604, 3.578, 8.636], [8.963, 1.717, 9.622], [9.934, 3.92, 10.998], [7.456, 5.612, 12.049], [7.977, 9.846, 10.012], [6.964, 10.272, 12.607], [5.657, 4.734, 10.337], [5.341, 10.258, 10.64], [5.848, 6.997, 8.999], [1.526, 3.075, 7.103], [8.261, 9.441, 5.372], [6.552, 9.564, 14.019], [1.726, 1.472, 7.038], [9.364, 7.485, 12.021], [0.363, 7.568, 11.392], [8.939, 3.014, 6.018], [4.393, 4.19, 7.045], [9.164, 0.213, 7.495], [5.529, 4.785, 5.987], [3.476, 1.608, 9.7], [5.599, 0.946, 6.201], [9.341, 0.075, 5.877], [3.507, 0.702, 15.53], [7.541, 5.536, 7.556], [2.897, 3.779, 6.44], [5.511, 4.013, 12.854], [0.413, 10.182, 5.616], [8.28, 0.438, 8.816], [0.919, 5.97, 11.246], [4.138, 5.215, 8.278], [7.196, 8.347, 6.004], [1.708, 3.0, 11.159], [6.779, 8.054, 11.41], [1.039, 0.858, 9.651], [8.985, 2.607, 10.995], [1.389, 9.752, 9.466], [9.743, 9.937, 13.462], [1.435, 9.415, 7.856], [3.192, 10.084, 5.967], [8.231, 4.339, 5.315], [9.479, 1.667, 12.216], [5.116, 2.912, 7.741], [6.744, 0.899, 8.53], [8.362, 6.73, 9.772], [7.1, 5.345, 5.997], [7.702, 2.66, 7.042], [7.386, 6.855, 8.5], [2.86, 9.59, 10.136], [7.171, 6.848, 5.316], [1.944, 2.265, 9.759], [4.809, 5.894, 9.593], [3.99, 9.66, 15.414], [7.449, 3.067, 11.287], [4.082, 0.069, 9.685], [7.97, 6.956, 11.34], [6.766, 9.658, 11.112], [1.708, 10.411, 6.599], [7.702, 8.119, 7.534], [9.097, 1.572, 5.226], [9.939, 1.018, 13.596], [8.708, 4.593, 15.442], [4.488, 10.1, 8.196], [6.295, 1.896, 7.339], [0.412, 8.606, 10.122], [2.619, 8.847, 15.398], [5.653, 8.899, 6.022], [4.717, 10.113, 6.587], [10.487, 3.394, 6.529], [3.371, 6.455, 14.305], [0.881, 4.282, 11.832], [3.832, 6.677, 10.615], [4.745, 5.934, 23.773], [4.07, 0.652, 18.173], [5.106, 5.956, 18.43], [6.184, 9.437, 22.247], [5.224, 2.244, 18.362], [6.806, 2.512, 16.614], [3.73, 5.927, 19.946], [10.375, 9.383, 18.172], [2.498, 7.595, 19.512], [9.056, 2.507, 19.96], [6.441, 5.915, 20.133], [1.154, 7.739, 17.895], [2.303, 5.936, 23.722], [0.933, 2.436, 22.241], [9.996, 9.436, 23.773], [5.069, 0.687, 21.955], [6.205, 7.741, 18.315], [7.912, 0.756, 19.662], [8.998, 9.521, 19.62], [10.318, 7.686, 21.959], [4.102, 4.534, 14.119], [5.07, 7.685, 21.96], [6.852, 4.83, 17.953], [10.319, 4.187, 21.957], [2.065, 7.065, 15.998], [2.303, 2.436, 23.715], [4.9, 9.211, 16.681], [8.849, 4.185, 23.35], [6.186, 2.436, 22.252], [7.923, 4.241, 19.68], [9.996, 5.936, 23.773], [7.75, 7.701, 19.648], [7.439, 8.21, 14.3], [5.069, 4.185, 21.959], [2.345, 0.684, 21.76], [5.556, 4.924, 15.526], [0.934, 5.937, 22.247], [2.303, 9.44, 23.72], [3.597, 4.184, 23.348], [7.554, 2.439, 23.729], [7.597, 4.182, 21.766], [6.516, 9.481, 20.136], [2.792, 4.068, 19.708], [0.089, 2.572, 18.443], [7.597, 0.691, 21.766], [1.287, 2.322, 20.093], [7.596, 7.686, 21.765], [4.744, 9.435, 23.771], [3.597, 0.684, 23.345], [9.062, 1.174, 17.907], [6.183, 5.935, 22.249], [9.005, 5.928, 20.076], [3.598, 7.684, 23.349], [7.554, 9.439, 23.72], [1.154, 0.602, 18.12], [2.347, 4.188, 21.761], [1.244, 9.347, 20.028], [8.848, 7.685, 23.349], [9.997, 2.434, 23.77], [10.318, 0.685, 21.955], [1.063, 6.17, 20.1], [3.795, 9.182, 19.552], [4.744, 2.433, 23.774], [2.64, 4.714, 12.55], [2.983, 3.194, 14.949], [2.574, 0.55, 19.606], [7.554, 5.937, 23.722], [6.576, 0.492, 18.128], [9.238, 7.437, 18.194], [2.346, 7.686, 21.765], [0.934, 9.436, 22.245], [8.85, 0.685, 23.35], [0.327, 4.149, 13.405], [3.786, 2.307, 19.906], [9.283, 9.711, 16.437], [9.076, 1.647, 14.874], [4.296, 4.054, 18.159], [9.317, 8.575, 14.775], [0.624, 2.638, 16.332], [6.935, 0.069, 15.233], [4.938, 9.353, 14.099], [10.493, 4.144, 15.199], [9.392, 4.326, 18.189], [5.3, 9.532, 18.399], [7.082, 4.282, 16.193], [8.072, 0.994, 16.251], [10.305, 5.924, 18.706], [2.035, 1.766, 15.352], [1.016, 1.293, 13.952], [3.479, 6.889, 17.61], [2.814, 6.654, 12.293], [6.492, 2.509, 19.933], [1.306, 4.298, 18.46], [1.104, 5.247, 15.983], [0.26, 7.424, 15.158], [1.509, 8.104, 12.422]]}, "structure_after_r2SCAN": {"cell_angstrom": [10.5, 10.5, 29.0], "elements": "Si O O O O O O O O O Si O Si O O Si Si Si O O O O Si O O O O O Si O O Si O O O Si Si O O O O O O O O Si O Si O O Si Si Si O Si Si Si Si O O Si O O Si O O O Si O O Si O O O Hf Hf Hf O O Hf Hf O O O O Hf O O O Hf O O Hf O O O Hf O O Hf Hf Hf O Hf O O O O Hf O Hf O O O Hf Hf O O O O Hf O Hf O Hf O O O O Hf O O O O O O O Hf O O O O Hf Hf O O O O O Sn O O O Ti O Ti Ti Ti Ti Ti O O Sn O O O O O", "tags": "101111111000101100001001001001001111110001001000101111111000110011000111211211111111222211121212121221211221222221112122212122121222112111211222111111111111111111111111", "positions_angstrom": [[6.535, 4.329, 11.675], [1.604, 3.578, 8.636], [8.961, 1.736, 9.57], [9.857, 3.981, 10.952], [7.497, 5.605, 12.03], [7.994, 9.813, 9.96], [7.036, 10.255, 12.493], [5.546, 4.791, 10.476], [5.33, 10.248, 10.614], [5.848, 6.997, 8.999], [1.526, 3.075, 7.103], [8.261, 9.441, 5.372], [6.539, 9.449, 13.826], [1.726, 1.472, 7.038], [9.393, 7.467, 11.992], [0.395, 7.573, 11.33], [8.939, 3.014, 6.018], [4.393, 4.19, 7.045], [9.164, 0.213, 7.495], [5.529, 4.785, 5.987], [3.459, 1.617, 9.711], [5.599, 0.946, 6.201], [9.341, 0.075, 5.877], [3.637, 0.726, 15.185], [7.541, 5.536, 7.556], [2.897, 3.779, 6.44], [5.708, 3.958, 13.009], [0.413, 10.182, 5.616], [8.28, 0.438, 8.816], [0.938, 5.959, 11.192], [4.138, 5.215, 8.278], [7.196, 8.347, 6.004], [1.648, 3.037, 11.141], [6.773, 8.027, 11.331], [1.018, 0.87, 9.648], [8.953, 2.629, 10.927], [1.374, 9.764, 9.456], [9.887, 9.869, 13.158], [1.435, 9.415, 7.856], [3.192, 10.084, 5.967], [8.231, 4.339, 5.315], [9.522, 1.718, 12.12], [5.116, 2.912, 7.741], [6.744, 0.899, 8.53], [8.385, 6.711, 9.751], [7.1, 5.345, 5.997], [7.702, 2.66, 7.042], [7.386, 6.855, 8.5], [2.839, 9.607, 10.127], [7.171, 6.848, 5.316], [1.93, 2.271, 9.757], [4.79, 5.917, 9.582], [3.996, 9.635, 15.117], [7.416, 3.076, 11.192], [4.064, 0.073, 9.677], [7.982, 6.949, 11.311], [6.763, 9.635, 11.026], [1.708, 10.411, 6.599], [7.702, 8.119, 7.534], [9.097, 1.572, 5.226], [10.016, 0.942, 13.418], [8.673, 4.508, 15.06], [4.488, 10.1, 8.196], [6.295, 1.896, 7.339], [0.379, 8.608, 10.068], [2.55, 8.935, 15.136], [5.653, 8.899, 6.022], [4.717, 10.113, 6.587], [10.487, 3.394, 6.529], [3.399, 6.48, 14.176], [0.797, 4.316, 11.738], [3.778, 6.811, 10.464], [4.912, 5.746, 23.348], [4.274, 0.452, 17.81], [5.251, 5.801, 17.826], [6.351, 9.249, 21.822], [5.422, 2.028, 17.996], [6.87, 2.402, 16.319], [3.923, 5.794, 19.443], [10.484, 9.351, 17.797], [2.655, 7.432, 19.084], [9.223, 2.331, 19.568], [6.606, 5.724, 19.686], [1.358, 7.87, 17.476], [2.47, 5.748, 23.297], [1.1, 2.248, 21.817], [10.163, 9.248, 23.348], [5.236, 0.499, 21.531], [6.366, 7.575, 17.863], [8.086, 0.564, 19.302], [9.143, 9.311, 19.279], [10.485, 7.498, 21.534], [4.132, 4.542, 14.05], [5.237, 7.497, 21.535], [7.14, 4.759, 17.518], [10.486, 3.999, 21.532], [2.067, 7.119, 15.683], [2.47, 2.248, 23.29], [4.908, 9.033, 16.317], [9.017, 3.996, 22.926], [6.354, 2.248, 21.827], [8.116, 4.108, 19.271], [10.163, 5.747, 23.348], [7.927, 7.471, 19.211], [7.452, 8.102, 14.034], [5.236, 3.996, 21.534], [2.512, 0.495, 21.335], [5.476, 5.071, 15.575], [1.102, 5.748, 21.822], [2.47, 9.251, 23.295], [3.764, 3.995, 22.923], [7.721, 2.25, 23.304], [7.764, 3.993, 21.341], [6.65, 9.297, 19.709], [3.079, 3.89, 19.33], [0.271, 2.395, 18.122], [7.764, 0.503, 21.342], [1.448, 2.047, 19.738], [7.763, 7.497, 21.34], [4.911, 9.247, 23.346], [3.764, 0.496, 22.92], [9.321, 0.85, 17.603], [6.351, 5.746, 21.824], [9.164, 5.769, 19.586], [3.765, 7.496, 22.924], [7.721, 9.251, 23.295], [1.405, 0.523, 17.595], [2.514, 3.999, 21.336], [1.384, 9.26, 19.622], [9.016, 7.497, 22.924], [10.165, 2.246, 23.346], [10.485, 0.497, 21.53], [1.211, 6.011, 19.565], [3.961, 8.993, 19.168], [4.912, 2.245, 23.349], [2.904, 4.717, 12.397], [2.953, 3.285, 14.918], [2.742, 0.387, 19.203], [7.721, 5.749, 23.297], [6.801, 0.296, 17.715], [9.439, 7.308, 17.746], [2.514, 7.497, 21.34], [1.101, 9.248, 21.82], [9.017, 0.497, 22.925], [0.493, 4.317, 13.368], [3.983, 2.101, 19.546], [9.322, 9.507, 16.035], [9.096, 1.439, 14.685], [4.573, 3.84, 17.816], [9.378, 8.414, 14.35], [0.578, 2.673, 15.977], [6.883, -0.083, 15.062], [4.918, 9.25, 13.787], [10.478, 4.284, 15.149], [9.603, 4.104, 17.794], [5.45, 9.335, 18.032], [7.067, 4.155, 15.829], [8.129, 0.73, 16.04], [10.506, 5.77, 18.112], [2.082, 1.738, 15.168], [1.096, 1.26, 13.754], [3.532, 6.7, 17.159], [2.873, 6.658, 12.177], [6.684, 2.303, 19.541], [1.633, 3.927, 18.087], [0.692, 5.499, 16.326], [0.353, 7.244, 14.568], [1.595, 8.122, 12.271]]}, "run_times": ["melt and quench of 2 cells with the learned potential PET-MAD, 64 runs (168 atoms): 2,200 to 5,316 s each on 4 vCPUs (AMD EPYC, Intel Xeon).", "r²SCAN relaxation, 128 runs (168 atoms): 105 to 1,274 s each on 16 vCPUs (AMD EPYC, Intel Xeon).", "HSE06 single point, 4 runs (168 atoms): 670 to 1,073 s each on 16 vCPUs (AMD EPYC, Intel Xeon)."]}